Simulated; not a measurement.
{"material": "amorphous SiO₂/largely crystalline HfO₂ with an oxide layer of 75% Dy and 25% B", "family": "dipole layers between amorphous silica and largely crystalline hafnia", "design": {"dopant": "Dy", "codopant": "B", "share": 25}, "added_cations_1e14_per_cm2": {"B": 1.81, "Dy": 5.44}, "method": "Learned potentials made this structure. NEP89 quenched the two films, and PET-MAD relaxed them, and then, with every mass set to 25 u, melted the middle of the stack at 5000 K, held it at 3200 K for 4.5 ps, cooled it to 1400 K in 9 ps and then to 100 K, and relaxed it. r²SCAN in our DFT code at 500 eV (PAW, Γ point, dipole correction) then relaxed it for up to 12 steps, towards 0.12 eV/Å. Atoms tagged 0 stayed where the potentials put them, and those tagged 2 moved as one body. The undoped stacks' and crystalline oxides' values were calculated beforehand in our DFT code, with the same PAW files. A threshold shift is the vacuum step of a blank, which is the same stack with a layer of HfO₂, less this stack's. The learned potential is poor for open 4f shells, so it melted Y in place of Dy, and only the DFT relaxation tells the two apart. There Dy is trivalent, with its 4f electrons held in the core, so their levels are left out of the gap.", "check_against_measurements": "This method missed its check: for six elements, differences between mean shifts were 0.32 V off, where 0.25 was allowed and predicting no change gives 0.44. That supports a large change's direction, and not its size. The other quantities are unchecked. No measured shift was compared for B. Measured with Dy alone, in other stacks: about −0.25 V from a 1 nm cap, of which an unknown share reached the interface (Van Elshocht et al., Journal of Vacuum Science and Technology B 27, 209, 2009).", "limits": "There is no silicon channel, gate metal or fixed charge, and the layer was put at the interface by hand. The potentials have no explicit long-range electrostatics. PET-MAD's energies favour large dipoles more than r²SCAN's do, so it probably exaggerates differences between layers. The slab's free faces can set its gap. The melt's height is fixed by an assumed volume for each oxide, which the added thickness mostly repeats.", "note": "This is one small glass. Its step scatters from glass to glass by 0.6 to 1.2 V, depending on the layer, so only the mean of many is a prediction. A state's shares are as our DFT code divides it among the atoms, and another division would give other shares.", "caution": "Some of these results are doubtful; see the notes after them.", "zero_of_the_shifts": "The blank only adds HfO₂ to HfO₂, which should shift nothing, yet its vacuum step lies 0.26 ± 0.05 V from that of the stack with no layer, for an unknown cause. So the zero of these shifts is unsure by about that much, and those from the blank were mostly more negative than the measured ones. This layer's mean shift is negative from the blank and positive from the stack with no layer, so the calculation doesn't show which way it moves a threshold.", "threshold_shift_of_all_cells_V": {"mean": -0.259, "standard_error": 0.069, "cells": 128, "mean_from_the_stack_with_no_layer": 0.006}, "r2SCAN": {"vacuum_step_hafnia_less_silica_eV": -1.103, "slab_gap_eV": 4.388, "highest_filled_state_shares": {"O": 0.96, "Si": 0.01, "Hf": 0.02, "B": 0.0, "Dy": 0.01}, "lowest_empty_state_shares": {"O": 0.4, "Si": 0.0, "Hf": 0.6, "B": 0.0, "Dy": 0.0}, "threshold_shift_V": -0.359, "largest_force_left_eV_per_angstrom": 0.094, "dopants": {"B": {"effective_coordination_number": 2.99, "oxygen_bond_angstrom": 1.378, "share_of_its_oxygens_on_Si": 0.17, "share_of_its_oxygens_on_Hf": 0.5}, "Dy": {"effective_coordination_number": 4.74, "oxygen_bond_angstrom": 2.239, "share_of_its_oxygens_on_Si": 0.55, "share_of_its_oxygens_on_Hf": 0.45}}, "Si_O_Si_bridges": 41, "oxygens_on_one_Si": 14, "O_O_bonds": 0}, "structure_from_the_learned_potentials": {"cell_angstrom": [10.5, 10.5, 29.0], "elements": "O Si O O O O O O O O O O O Si Si Si O O Si Si O O O O Si Si O Si Si O Si O Si O O O O Si O Si Si O O O Si O O O O O Si O O O O O O O Si O Si O Si O O Si Si Si Si O O O Hf O O Hf Hf O O O O O O O O O O O O Hf O O O Hf O Hf O O O O O O Hf O Hf O O Hf Hf Hf O O Hf O O O Hf Hf O O O O Hf O Hf Hf O Hf O Hf O Hf O O Hf Hf O O O Hf O O O Hf O O B Dy O O O Dy O O O Dy O O B Dy Dy O Dy O", "tags": "01100111000100001100110111110001100100111000001010010110000111100011001111121122222111212221111211212221112211212222112211212122112221122211121211111111111111111111", "positions_angstrom": [[9.02, 7.674, 6.119], [7.94, 4.013, 15.267], [1.882, 4.495, 9.554], [6.569, 7.898, 8.729], [5.704, 0.952, 7.771], [4.79, 8.072, 12.229], [7.689, 2.611, 16.052], [2.72, 1.896, 9.508], [7.184, 9.766, 6.181], [5.627, 4.313, 5.553], [6.888, 3.154, 7.438], [9.788, 0.079, 11.583], [9.786, 10.264, 6.079], [10.114, 6.482, 6.457], [3.222, 9.884, 6.399], [6.782, 3.162, 5.81], [6.547, 4.359, 14.487], [9.54, 6.383, 12.58], [4.653, 4.762, 6.819], [9.652, 3.538, 6.094], [5.772, 6.188, 10.504], [3.242, 6.399, 10.818], [3.261, 10.345, 7.951], [5.839, 2.506, 9.83], [5.264, 4.141, 13.507], [2.013, 6.128, 9.791], [1.71, 10.207, 10.429], [9.767, 6.363, 10.997], [9.175, 4.836, 8.716], [6.327, 1.685, 5.319], [5.993, 0.391, 6.247], [7.49, 9.72, 10.454], [2.414, 5.192, 16.599], [0.166, 2.249, 5.952], [3.303, 5.57, 6.394], [2.441, 3.454, 11.904], [5.41, 5.811, 7.785], [2.508, 6.942, 6.811], [7.838, 9.703, 13.082], [5.946, 2.008, 11.38], [7.921, 8.556, 9.429], [2.224, 7.022, 8.404], [3.272, 8.268, 6.319], [9.987, 6.098, 8.049], [8.67, 9.215, 6.61], [1.891, 0.118, 5.778], [8.285, 5.311, 16.253], [4.352, 3.371, 7.655], [7.464, 1.447, 11.771], [10.084, 5.055, 5.647], [0.534, 0.724, 6.482], [9.648, 4.856, 10.283], [1.067, 7.062, 6.1], [3.874, 7.85, 16.248], [5.832, 3.374, 12.214], [8.748, 9.251, 8.231], [8.274, 3.358, 5.238], [9.363, 3.619, 7.677], [5.638, 2.512, 8.244], [0.559, 2.184, 10.72], [8.173, 10.478, 11.707], [4.893, 5.668, 12.943], [1.95, 3.066, 10.42], [4.597, 10.316, 5.679], [0.81, 0.624, 8.111], [6.348, 6.304, 8.985], [0.761, 0.719, 11.419], [4.626, 6.569, 11.59], [2.168, 0.381, 9.001], [7.698, 5.417, 8.98], [8.749, 7.474, 10.316], [0.781, 6.791, 10.594], [9.074, 4.542, 19.652], [0.094, 5.836, 19.526], [7.217, 8.655, 20.171], [2.012, 0.708, 23.329], [1.803, 10.019, 19.607], [7.156, 3.49, 20.096], [3.761, 7.107, 23.761], [3.761, 9.914, 23.702], [7.26, 9.916, 23.71], [7.263, 1.857, 23.76], [3.762, 4.665, 23.707], [7.641, 0.476, 19.15], [3.713, 1.23, 16.764], [0.451, 3.384, 20.003], [9.002, 4.711, 21.753], [7.601, 5.709, 18.949], [9.011, 7.433, 21.946], [9.011, 0.711, 23.332], [5.51, 9.959, 21.748], [5.206, 9.102, 17.987], [8.531, 8.24, 17.876], [5.779, 10.005, 19.658], [0.28, 8.783, 20.13], [2.012, 5.959, 23.334], [9.24, 3.959, 14.335], [5.897, 6.875, 15.584], [9.001, 9.96, 21.748], [10.463, 0.247, 18.529], [7.26, 4.667, 23.715], [5.511, 4.711, 21.753], [5.513, 0.71, 23.333], [2.262, 3.891, 17.717], [5.544, 4.934, 19.56], [2.311, 9.224, 17.861], [3.762, 1.855, 23.76], [0.263, 3.296, 22.234], [0.42, 2.158, 18.13], [1.906, 5.056, 19.624], [2.009, 4.707, 21.751], [0.136, 8.096, 15.436], [3.764, 8.545, 22.231], [2.013, 2.18, 21.942], [5.512, 7.432, 21.948], [2.009, 9.956, 21.746], [3.701, 7.647, 18.396], [7.047, 2.134, 18.063], [0.26, 9.915, 23.699], [0.263, 7.107, 23.76], [3.781, 3.646, 20.049], [2.172, 1.435, 19.108], [0.262, 8.544, 22.23], [3.706, 9.013, 20.06], [7.262, 3.3, 22.237], [8.962, 9.42, 19.377], [7.263, 7.109, 23.762], [3.763, 3.296, 22.233], [6.362, 0.633, 16.72], [4.578, 10.035, 16.236], [0.264, 1.856, 23.759], [9.01, 5.961, 23.337], [5.514, 2.183, 21.948], [3.634, 6.175, 19.845], [7.316, 6.811, 17.237], [5.513, 5.96, 23.338], [9.012, 2.184, 21.946], [0.261, 4.665, 23.705], [1.444, 4.913, 15.337], [3.808, 2.419, 18.311], [3.938, 5.482, 16.037], [2.012, 7.43, 21.944], [5.251, 1.344, 19.174], [7.261, 8.55, 22.234], [5.529, 3.615, 17.982], [5.62, 9.788, 14.492], [4.571, 6.716, 15.944], [2.042, 2.89, 13.926], [8.305, 7.789, 15.188], [9.032, 2.963, 18.279], [2.958, 10.031, 14.886], [6.588, 7.96, 13.711], [4.06, 3.339, 14.2], [4.87, 0.919, 11.845], [9.278, 10.011, 15.595], [1.148, 10.06, 16.09], [5.454, 6.52, 18.179], [0.845, 1.771, 16.258], [9.376, 8.649, 15.427], [3.697, 10.02, 12.851], [7.515, 0.625, 14.924], [1.63, 0.811, 12.796], [10.005, 5.999, 14.643], [2.132, 6.325, 17.745]]}, "structure_after_r2SCAN": {"cell_angstrom": [10.5, 10.5, 29.0], "elements": "O Si O O O O O O O O O O O Si Si Si O O Si Si O O O O Si Si O Si Si O Si O Si O O O O Si O Si Si O O O Si O O O O O Si O O O O O O O Si O Si O Si O O Si Si Si Si O O O Hf O O Hf Hf O O O O O O O O O O O O Hf O O O Hf O Hf O O O O O O Hf O Hf O O Hf Hf Hf O O Hf O O O Hf Hf O O O O Hf O Hf Hf O Hf O Hf O Hf O O Hf Hf O O O Hf O O O Hf O O B Dy O O O Dy O O O Dy O O B Dy Dy O Dy O", "tags": "01100111000100001100110111110001100100111000001010010110000111100011001111121122222111212221111211212221112211212222112211212122112221122211121211111111111111111111", "positions_angstrom": [[9.02, 7.674, 6.119], [8.05, 4.029, 14.916], [1.85, 4.507, 9.484], [6.569, 7.898, 8.729], [5.704, 0.952, 7.771], [4.818, 8.009, 12.101], [7.876, 2.616, 15.687], [2.736, 1.9, 9.442], [7.184, 9.766, 6.181], [5.627, 4.313, 5.553], [6.888, 3.154, 7.438], [9.732, 0.149, 11.165], [9.786, 10.264, 6.079], [10.114, 6.482, 6.457], [3.222, 9.884, 6.399], [6.782, 3.162, 5.81], [6.588, 4.34, 14.276], [9.373, 6.498, 12.496], [4.653, 4.762, 6.819], [9.652, 3.538, 6.094], [5.764, 6.116, 10.481], [3.206, 6.39, 10.773], [3.261, 10.345, 7.951], [5.904, 2.506, 9.809], [5.194, 4.089, 13.468], [1.976, 6.124, 9.766], [1.775, 10.239, 10.463], [9.72, 6.402, 10.945], [9.175, 4.836, 8.716], [6.327, 1.685, 5.319], [5.993, 0.391, 6.247], [7.365, 9.767, 10.359], [2.58, 5.232, 16.159], [0.166, 2.249, 5.952], [3.303, 5.57, 6.394], [2.496, 3.414, 11.807], [5.41, 5.811, 7.785], [2.508, 6.942, 6.811], [8.122, 9.645, 12.876], [5.89, 1.95, 11.334], [7.884, 8.586, 9.396], [2.224, 7.022, 8.404], [3.272, 8.268, 6.319], [9.987, 6.098, 8.049], [8.67, 9.215, 6.61], [1.891, 0.118, 5.778], [8.403, 5.326, 15.916], [4.352, 3.371, 7.655], [7.4, 1.408, 11.837], [10.084, 5.055, 5.647], [0.534, 0.724, 6.482], [9.643, 4.877, 10.279], [1.067, 7.062, 6.1], [4.025, 7.871, 15.778], [5.685, 3.277, 12.173], [8.748, 9.251, 8.231], [8.274, 3.358, 5.238], [9.363, 3.619, 7.677], [5.638, 2.512, 8.244], [0.565, 2.233, 10.598], [8.179, 10.502, 11.538], [4.759, 5.566, 12.859], [1.974, 3.083, 10.339], [4.597, 10.316, 5.679], [0.81, 0.624, 8.111], [6.348, 6.304, 8.985], [0.687, 0.788, 11.328], [4.597, 6.494, 11.543], [2.168, 0.381, 9.001], [7.698, 5.417, 8.98], [8.721, 7.528, 10.275], [0.755, 6.806, 10.586], [9.228, 4.598, 19.149], [0.257, 5.84, 18.994], [7.37, 8.688, 19.673], [2.164, 0.721, 22.815], [1.966, 10.059, 19.098], [7.293, 3.479, 19.579], [3.913, 7.12, 23.247], [3.913, 9.926, 23.188], [7.412, 9.928, 23.195], [7.415, 1.87, 23.246], [3.914, 4.677, 23.193], [7.789, 0.509, 18.667], [3.683, 1.15, 16.315], [0.604, 3.404, 19.523], [9.154, 4.724, 21.239], [7.711, 5.76, 18.543], [9.162, 7.445, 21.432], [9.163, 0.723, 22.818], [5.662, 9.972, 21.234], [5.413, 9.073, 17.495], [8.738, 8.245, 17.482], [5.938, 10.032, 19.15], [0.451, 8.815, 19.629], [2.164, 5.971, 22.82], [9.341, 4.019, 13.977], [6.063, 6.888, 15.162], [9.152, 9.972, 21.233], [10.634, 0.295, 18.045], [7.411, 4.679, 23.201], [5.662, 4.723, 21.238], [5.665, 0.722, 22.819], [2.435, 3.917, 17.234], [5.671, 4.949, 19.066], [2.48, 9.256, 17.359], [3.913, 1.868, 23.245], [0.414, 3.308, 21.72], [0.572, 2.202, 17.686], [2.084, 5.063, 19.14], [2.161, 4.719, 21.237], [0.275, 8.206, 15.035], [3.915, 8.557, 21.716], [2.164, 2.193, 21.428], [5.664, 7.444, 21.434], [2.161, 9.968, 21.232], [3.847, 7.671, 17.929], [7.195, 2.196, 17.664], [0.411, 9.927, 23.185], [0.414, 7.12, 23.245], [3.907, 3.661, 19.534], [2.327, 1.478, 18.642], [0.414, 8.556, 21.715], [3.867, 9.043, 19.555], [7.414, 3.313, 21.722], [9.135, 9.475, 18.919], [7.415, 7.121, 23.248], [3.914, 3.308, 21.719], [6.381, 0.752, 16.321], [4.703, 10.027, 15.781], [0.415, 1.868, 23.244], [9.162, 5.974, 22.823], [5.666, 2.195, 21.433], [3.777, 6.204, 19.389], [7.441, 6.888, 16.836], [5.665, 5.972, 22.823], [9.164, 2.196, 21.431], [0.412, 4.678, 23.19], [1.543, 4.978, 14.951], [3.971, 2.41, 17.78], [4.094, 5.521, 15.606], [2.164, 7.442, 21.43], [5.368, 1.373, 18.736], [7.413, 8.562, 21.719], [5.656, 3.643, 17.483], [5.882, 9.756, 14.184], [4.736, 6.747, 15.496], [1.986, 2.884, 13.86], [8.44, 7.837, 14.953], [9.203, 3.014, 17.826], [3.106, 9.964, 14.4], [6.807, 7.971, 13.359], [4.033, 3.278, 14.219], [4.818, 0.807, 11.613], [9.386, 10.085, 15.309], [1.31, 10.146, 15.612], [5.572, 6.526, 17.711], [0.967, 1.875, 15.779], [9.505, 8.732, 15.127], [3.521, 9.871, 12.352], [7.627, 0.657, 14.574], [1.381, 0.821, 12.778], [10.084, 6.063, 14.459], [2.281, 6.361, 17.29]]}, "notes_on_the_results": {"known_limit": "Where our DFT code holds a lanthanide's 4f shell in the core, it uses pslibrary's PAW files with an added f projector. That projector was set by agreement with VASP, so a repeat in VASP isn't wholly independent. "}, "run_times": ["melt and quench of 2 cells with the learned potential PET-MAD, 64 runs (164 atoms): 3,274 to 5,510 s each on 4 vCPUs (AMD EPYC).", "r²SCAN relaxation in our DFT code, 128 runs (164 atoms): 138 to 979 s each on 16 vCPUs (AMD EPYC, Intel Xeon).", "HSE06 single point in our DFT code, 4 runs (164 atoms): 504 to 807 s each on 16 vCPUs (AMD EPYC)."]}